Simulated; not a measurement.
{"case": "Nb in place of Ti at the interface of C49-TiSi₂(010) on Si₀.₅Ge₀.₅(001)", "method": "The results below are calculated by density functional theory, and not measured. Each follows the name of its functional. The learned potential PET-MAD relaxed 242 starting structures. From its lowest, r²SCAN in our DFT code (PAW, 500 eV, Gaussian smearing of 0.1 eV) relaxed 9 to 0.02 eV/Å on a shifted 3×3 k-mesh, and gave the listed sites' values on 5×5. The slab has a dipole correction. Its two ends are held, at the distance that PET-MAD's relaxation or else the clean cell gave, unless r²SCAN's stress across it was over 0.3 GPa and so reset that. HSE06, also in our DFT code, ran on the whole cell at r²SCAN's structures. Its value is its difference from r²SCAN on 3×3, added to r²SCAN's. Taking that on 2×2 instead moves the energies and shifts that are given by up to 0.02 eV. For 3 of HSE06's sites our DFT code warned that a state with a gap or unpaired electrons might lie lower, which wasn't pursued. Band edges are the bulk crystal's in the same functional, placed in the cell by the potential at its atoms. For the lower density, only each region's lowest site, and any undistorted rival of a distorted one, were relaxed again by r²SCAN in a wider cell, with spin where they had it and values on 3×3. The meshes leave a change of under about 0.03 eV between the densities unresolved. A site has spin only where a moment is given. Nothing has spin–orbit coupling.", "check_against_measurements": "This method failed its check against measurements: r²SCAN missed 14 segregation and partition energies at silicides and germanides by 0.46 eV (root mean square), against 0.28 eV for guessing zero, though nearly all of those rest on one study each and about half weren't at equilibrium. Its shifts at the lowest site missed 22 measured changes in the effective barrier, mostly at unknown densities of dopant, by 0.26 eV, against 0.29 eV for guessing no change, and had the right sign for only 11 of the 15 that were 0.1 eV or more. No measurement tested the segregation energy from the semiconductor's interior, which site is lowest, the barriers themselves, or any value in HSE06 or at the lower density.", "numerical_checks": "In 24 cases at contacts, r²SCAN single points in VASP came within 0.08 eV of our DFT code's for one segregation energy each and any shift, and a finer k-mesh moved those by up to 0.04 eV. A longer search found no lower site for that energy but for a form of Se in Si that only a dense sheet can take. A slab thinner by a fifth moved four dopants' energies at one contact by up to 0.07 eV from the semiconductor's interior and 0.13 eV from the metal's.", "limits": "This is one ordered interface at 0 K, with one dopant atom in each cell. It has no steps, dislocations, vacancies, clusters or second phases, which can dominate a real sample, and nothing tests whether so much of the dopant would dissolve.", "interface": "Calculated figures here are r²SCAN's, unless another method is named. C49-TiSi₂ (space group Cmcm, with a = 3.53, b = 13.52 and c = 3.57 Å before straining) is laid with its (010) face on Si₀.₅Ge₀.₅(001), and its [1 0 1] direction along the semiconductor's [2 1 0]. The semiconductor has r²SCAN's own lattice, and the contact is strained to fit it, by −1.0% both along that direction and across it, with a shear strain of 0.5%. That leaves it under a mean compression of 2.8 GPa, which a relaxed film lacks. That stress raises a dopant's energy inside the contact by about 0.09 eV for each 5 Å³ that it adds, and does the opposite for one that shrinks the crystal. This orientation was picked because it fits a small cell, and needn't be the one in which a real film grows. The SiGe is an ordered stand-in for the random alloy, in which every atom has two Si and two Ge neighbours. The Si₀.₅Ge₀.₅ ends in a plane of 2 Si and 2 Ge, with 1 bond between those atoms. The next plane has 5 Si, and the one over it 5 Ti. The bonds from the semiconductor to the contact, up to 1.2 times the sum of the covalent radii, are 3 Ge–Si of 2.45 to 2.68 Å, 2 Si–Si of 2.37 to 2.39 Å, 2 Si–Ti of 2.64 to 2.83 Å and 2 Ge–Ti of 2.68 to 2.81 Å. The slab has 29 Å of the semiconductor under 17 Å of the contact. The contact's far face is held on the strained crystal's sites, and is bare. Hydrogen closes every bond of the semiconductor's far face. The learned potential PET-MAD searched over where each crystal ends and how the two lie, with single atoms of Ti and Si added or removed, and r²SCAN relaxed 10 of its lowest structures. The lowest of those was taken. Short anneals with that potential then found no lower arrangement of the same atoms, and in r²SCAN another is only 0.16 eV higher. The search may have missed a lower structure, and kept only abrupt ones, so any mixing or further reaction of the two crystals is left out. The structure wasn't compared with a measured one.", "definitions": "The segregation energy is that of the cell with Nb on the lowest site found at the interface, less that with it on the lowest found in one side's interior, both in place of Ti. It is negative where the dopant prefers the interface, which reaches from about 3.0 Å under the boundary to 4.6 Å over it. The boundary is the height at which Si₀.₅Ge₀.₅, below, meets C49-TiSi₂. The energies in sites count from that lowest site at the interface. Every cell is neutral and has one dopant, so in an interior too the dopants form a sheet. Its carriers can pass to the other side, 1 to 2 nm away, so that reference isn't a bulk crystal's at a set Fermi level. The shift is the doped cell's barrier for electrons less the clean cell's, from the electrostatic potential at the deep atoms of each side, so that it includes any band bending in the first 1 to 2 nm. The barrier for holes changes by as much the other way. A barrier lies between the Fermi level and a band edge of bulk Si₀.₅Ge₀.₅, and is negative where the Fermi level is in that band. Nb was also tried in place of Ge or Si or as an interstitial, with DFT only where the potential put that near the lowest. Sites that replace different atoms are compared at the chemical potentials that the crystals Si, Ge and TiSi₂ set.", "dopant_density_in_1e14_per_cm2": 1.62, "segregation_energy_eV": {"from the interior of C49-TiSi₂": {"r2SCAN": -0.32, "HSE06": -0.31}}, "electron_barrier_shift_eV": {"r2SCAN": 0.01, "HSE06": 0.04}, "lowest_site_at_the_interface": {"relaxed_in": "r2SCAN", "place": "the second atomic layer of C49-TiSi₂", "sort": "in place of Ti", "height_over_the_boundary_A": 1.7, "neighbours": "8 Si at 2.53 to 2.71 Å, 1 Ge at 2.76 Å and 4 Ti at 3.46 to 3.56 Å", "replaces_atom": 115}, "barriers_eV": {"r2SCAN": {"clean": {"for electrons": 0.39, "for holes": 0.2}, "doped": {"for electrons": 0.4, "for holes": 0.19}}, "HSE06": {"clean": {"for electrons": 0.53, "for holes": 0.4}, "doped": {"for electrons": 0.57, "for holes": 0.36}}}, "at_a_lower_density_in_r2SCAN": {"dopant_density_in_1e14_per_cm2": 0.81, "segregation_energy_eV": {"from the interior of C49-TiSi₂": -0.33}, "electron_barrier_shift_eV": 0.01, "neighbours_at_the_interface": "8 Si at 2.52 to 2.70 Å, 1 Ge at 2.75 Å and 4 Ti at 3.45 to 3.56 Å"}, "over_all_sorts_of_site_in_r2SCAN": {"lowest_sort": {"at the interface": "in place of Ti", "inside Si₀.₅Ge₀.₅": "in place of Si", "inside C49-TiSi₂": "in place of Ti"}, "segregation_energy_eV": {"from the interior of Si₀.₅Ge₀.₅": -4.41, "from the interior of C49-TiSi₂": -0.32}, "electron_barrier_shift_eV": 0.01}, "sites": [{"relaxed_in": "r2SCAN", "place": "the interior of Si₀.₅Ge₀.₅", "sort": "in place of Si", "height_over_the_boundary_A": -16.2, "neighbours": "2 Si at 2.52 Å and 2 Ge at 2.54 Å", "replaces_atom": 44, "moment_muB": {"r2SCAN": 1.1}, "counts_as_the_interface": false, "energy_eV": {"r2SCAN": 4.41}, "raises_the_upper_ends_levels_against_the_lowers_by_eV": {"r2SCAN": -0.38}}, {"relaxed_in": "r2SCAN", "place": "the interior of Si₀.₅Ge₀.₅", "sort": "as an interstitial", "height_over_the_boundary_A": -13.4, "neighbours": "6 Si at 2.45 to 2.84 Å and 4 Ge at 2.53 to 2.88 Å", "counts_as_the_interface": false, "energy_eV": {"r2SCAN": 4.47}, "raises_the_upper_ends_levels_against_the_lowers_by_eV": {"r2SCAN": 0.21}}, {"relaxed_in": "r2SCAN", "place": "the second atomic layer of C49-TiSi₂", "sort": "in place of Ti", "height_over_the_boundary_A": 1.6, "neighbours": "9 Si at 2.61 to 3.06 Å, 1 Ge at 3.03 Å and 4 Ti at 3.51 to 3.54 Å", "replaces_atom": 97, "counts_as_the_interface": true, "energy_eV": {"r2SCAN": 0.12}, "electron_barrier_shift_eV": {"r2SCAN": 0.11}}, {"relaxed_in": "r2SCAN", "place": "the second atomic layer of C49-TiSi₂", "sort": "in place of Ti", "height_over_the_boundary_A": 1.7, "neighbours": "8 Si at 2.59 to 2.73 Å and 4 Ti at 3.49 to 3.51 Å", "replaces_atom": 103, "counts_as_the_interface": true, "energy_eV": {"r2SCAN": 0.01, "HSE06": 0.05}, "electron_barrier_shift_eV": {"r2SCAN": 0.05, "HSE06": 0.1}}, {"relaxed_in": "r2SCAN", "place": "the second atomic layer of C49-TiSi₂", "sort": "in place of Ti", "height_over_the_boundary_A": 1.7, "neighbours": "8 Si at 2.53 to 2.71 Å, 1 Ge at 2.76 Å and 4 Ti at 3.46 to 3.56 Å", "replaces_atom": 115, "counts_as_the_interface": true, "energy_eV": {"r2SCAN": 0.0, "HSE06": 0.0}, "electron_barrier_shift_eV": {"r2SCAN": 0.01, "HSE06": 0.04}}, {"relaxed_in": "r2SCAN", "place": "the interior of C49-TiSi₂", "sort": "in place of Ti", "height_over_the_boundary_A": 8.5, "neighbours": "10 Si at 2.59 to 2.87 Å and 6 Ti at 3.33 to 3.51 Å", "replaces_atom": 133, "counts_as_the_interface": false, "energy_eV": {"r2SCAN": 0.32, "HSE06": 0.31}}], "change_in_an_electrons_potential_energy": {"about": "In r²SCAN, with the dopant on that lowest site: the median over the other atoms in slices of 4 Å, against the deep atoms of Si₀.₅Ge₀.₅.", "height_over_the_boundary_A": [-29, -26, -22, -18, -13, -10, -6, -2, 2, 7, 10, 14, 17], "eV": [0.0, 0.0, 0.0, 0.0, 0.0, 0.0, 0.0, 0.0, -0.01, -0.01, -0.01, -0.01, -0.01]}, "structures": {"about": "Cartesian positions in Å, both relaxed in r²SCAN. The doped one has the lowest site at the interface, and began from PET-MAD's relaxed structure. Atoms count from 1.", "cell": [[5.5488, 5.5488, 0.0], [-5.5488, 5.5488, 0.0], [0.0, 0.0, 61.5649]], "boundary_z": 37.86, "held_atoms": [1, 2, 3, 5, 17, 18, 19, 21, 33, 34, 35, 36, 37, 38, 39, 40, 141, 143, 144, 149, 151, 152, 157, 159, 160, 165, 167, 168, 173, 175, 176], "clean": ["Si -1.582 3.877 7.877", "Ge 1.146 6.705 7.832", "Si -0.002 8.294 9.186", "Si -1.340 6.912 10.558", "Ge -2.709 5.556 9.133", "Ge -4.159 4.162 10.533", "Si -0.030 11.051 11.935", "Si -1.361 9.669 13.323", "Ge -2.748 8.291 11.929", "Ge 1.350 1.354 13.316", "Si -0.029 2.739 14.712", "Si 4.187 6.904 16.099", "Ge 2.804 5.519 14.704", "Ge 1.355 4.133 16.095", "Si -0.030 5.520 17.485", "Ge -2.745 2.747 17.486", "Si -1.583 9.426 7.876", "Ge 1.146 1.156 7.832", "Si -0.001 2.745 9.186", "Si -1.340 1.363 10.557", "Ge 2.839 5.557 9.132", "Ge 1.390 4.162 10.533", "Si -0.029 5.502 11.935", "Si -1.361 4.120 13.323", "Ge 2.800 8.291 11.928", "Ge 1.351 6.903 13.316", "Si -0.029 8.288 14.711", "Si -1.362 6.904 16.097", "Ge -2.745 5.518 14.704", "Ge 1.355 9.681 16.096", "Si -0.030 11.068 17.487", "Ge -2.745 8.295 17.484", "H -2.648 2.873 7.648", "H -1.130 4.266 6.517", "H 0.110 5.599 7.601", "H 1.552 7.171 6.435", "H -2.649 8.422 7.647", "H -1.129 9.815 6.517", "H -5.438 5.599 7.603", "H 1.552 1.621 6.434", "Si -1.361 4.136 18.875", "Ge 1.353 6.910 18.874", "Si -0.031 8.298 20.265", "Si -1.362 6.913 21.655", "Ge -2.745 5.525 20.263", "Ge 1.354 9.689 21.651", "Si 5.518 5.531 23.037", "Si -1.360 9.697 24.429", "Ge -2.746 8.302 23.046", "Ge 1.349 1.367 24.432", "Si -0.033 2.757 25.822", "Si -1.364 1.373 27.217", "Ge 2.805 5.535 25.821", "Ge 1.354 4.148 27.205", "Si -0.034 5.550 28.578", "Ge -2.742 2.758 28.618", "Si -1.362 9.683 18.875", "Ge 1.354 1.362 18.874", "Si -0.029 2.751 20.263", "Si -1.362 1.365 21.648", "Ge 2.802 5.523 20.263", "Ge 1.354 4.139 21.656", "Si -0.031 5.529 23.046", "Si -1.365 4.140 24.431", "Ge -2.745 2.753 23.038", "Ge 1.356 6.920 24.431", "Si -0.026 8.314 25.817", "Si -1.363 6.923 27.187", "Ge -2.753 5.525 25.819", "Ge 1.352 9.695 27.227", "Si 5.511 5.539 28.615", "Ge -2.743 8.301 28.581", "Si -1.349 4.174 29.978", "Ge 1.338 6.918 29.994", "Si -0.038 8.316 31.386", "Si -1.367 6.929 32.778", "Ge -2.742 5.541 31.379", "Ge 1.355 9.706 32.771", "Si -0.046 0.081 34.066", "Si 4.239 4.278 35.501", "Ge -2.695 8.297 34.242", "Ge 1.319 1.363 35.595", "Si 0.000 2.793 37.016", "Ge 2.780 5.544 36.977", "Si -1.378 9.682 29.986", "Ge 1.362 1.386 29.989", "Si -0.005 2.806 31.364", "Si -1.366 1.388 32.647", "Ge 2.767 5.500 31.374", "Ge 1.348 4.147 32.866", "Si -0.097 5.554 34.225", "Si -1.397 4.051 35.541", "Ge 2.817 8.243 34.088", "Ge 1.342 6.957 35.579", "Si 0.414 8.819 36.805", "Ge -3.251 5.007 36.818", "Ti 1.372 9.676 39.329", "Ti -0.823 8.578 43.480", "Si 1.387 9.680 44.101", "Si -0.865 8.562 38.808", "Si 0.834 8.005 41.447", "Si -0.272 10.240 41.442", "Ti -3.046 7.458 39.523", "Ti 0.282 0.792 43.486", "Si -3.049 7.454 44.080", "Si 0.173 0.846 38.847", "Si -3.610 5.803 41.442", "Si 0.833 2.465 41.477", "Ti -0.785 3.019 39.524", "Ti 2.491 7.469 43.488", "Si -0.835 3.016 44.086", "Si 2.590 7.430 38.870", "Si 4.160 6.902 41.475", "Si -2.504 3.566 41.447", "Ti 3.556 5.240 39.526", "Ti 1.388 4.129 43.513", "Si 3.609 5.245 44.085", "Si 1.386 4.123 38.400", "Si 3.037 3.569 41.476", "Si 1.943 5.793 41.482", "Ti 0.274 6.353 39.535", "Ti -1.952 5.231 43.478", "Si 0.273 6.354 44.080", "Si -1.919 5.229 38.910", "Si -0.261 4.691 41.480", "Si -1.388 6.906 41.473", "Ti -3.608 5.793 46.298", "Si -0.280 10.235 45.687", "Ti 3.052 3.575 46.294", "Si 0.834 2.462 45.677", "Ti -0.277 4.685 46.294", "Si -2.495 3.575 45.687", "Ti 4.161 6.905 46.295", "Si 1.940 5.799 45.677", "Ti 0.832 8.016 46.297", "Si -1.388 6.904 45.679", "Ti -0.278 10.235 50.282", "Si -3.607 5.796 50.946", "Si 1.387 9.679 48.298", "Si 0.278 0.801 48.299", "Ti -3.052 7.461 53.073", "Si 0.277 0.802 52.583", "Si -3.607 5.796 55.065", "Si 0.832 2.467 55.065", "Ti 0.832 2.466 50.280", "Si 3.051 3.576 50.946", "Si -3.052 7.460 48.296", "Si 1.387 4.131 48.296", "Ti 3.606 5.241 53.073", "Si 1.387 4.131 52.585", "Si 3.051 3.577 55.065", "Si 1.942 5.796 55.065", "Ti -2.498 3.576 50.282", "Si -0.278 4.686 50.946", "Si -0.832 3.021 48.296", "Si -1.941 5.240 48.298", "Ti 0.277 6.351 53.073", "Si -1.943 5.241 52.583", "Si -0.278 4.686 55.065", "Si -1.388 6.906 55.065", "Ti 1.942 5.795 50.280", "Si 4.161 6.905 50.946", "Si 3.606 5.241 48.296", "Si 2.496 7.460 48.298", "Ti -0.833 3.022 53.073", "Si 2.496 7.461 52.583", "Si 4.161 6.906 55.065", "Si -2.498 3.576 55.065", "Ti -1.388 6.905 50.281", "Si 0.832 8.015 50.946", "Si 0.277 6.350 48.295", "Si -0.834 8.570 48.298", "Ti 1.387 9.680 53.073", "Si -0.833 8.570 52.583", "Si 0.832 8.016 55.065", "Si -0.278 10.235 55.065"], "doped": ["Si -1.582 3.877 7.839", "Ge 1.146 6.705 7.794", "Si -0.002 8.294 9.148", "Si -1.343 6.915 10.520", "Ge -2.709 5.556 9.095", "Ge -4.163 4.166 10.494", "Si -0.032 11.057 11.896", "Si -1.366 9.679 13.284", "Ge -2.751 8.297 11.890", "Ge 1.346 1.364 13.277", "Si -0.034 2.751 14.673", "Si 4.180 6.919 16.059", "Ge 2.800 5.531 14.665", "Ge 1.349 4.148 16.055", "Si -0.036 5.537 17.445", "Ge -2.752 2.764 17.446", "Si -1.583 9.426 7.839", "Ge 1.146 1.156 7.794", "Si -0.001 2.745 9.148", "Si -1.343 1.367 10.519", "Ge 2.839 5.557 9.095", "Ge 1.386 4.166 10.494", "Si -0.032 5.508 11.897", "Si -1.366 4.130 13.284", "Ge 2.798 8.297 11.890", "Ge 1.346 6.913 13.277", "Si -0.033 8.300 14.672", "Si -1.369 6.919 16.058", "Ge -2.749 5.530 14.665", "Ge 1.349 9.697 16.056", "Si -0.036 11.086 17.447", "Ge -2.751 8.313 17.444", "H -2.648 2.873 7.610", "H -1.130 4.266 6.479", "H 0.110 5.599 7.563", "H 1.552 7.171 6.397", "H -2.649 8.422 7.609", "H -1.129 9.815 6.479", "H -5.438 5.599 7.565", "H 1.552 1.621 6.397", "Si -1.370 4.156 18.835", "Ge 1.344 6.931 18.834", "Si -0.039 8.321 20.225", "Si -1.373 6.940 21.614", "Ge -2.753 5.548 20.223", "Ge 1.343 9.715 21.611", "Si 5.507 5.560 22.997", "Si -1.373 9.729 24.387", "Ge -2.757 8.331 23.005", "Ge 1.336 1.400 24.391", "Si -0.047 2.792 25.781", "Si -1.380 1.411 27.174", "Ge 2.791 5.568 25.779", "Ge 1.338 4.186 27.165", "Si -0.050 5.591 28.535", "Ge -2.760 2.797 28.575", "Si -1.371 9.703 18.835", "Ge 1.346 1.383 18.834", "Si -0.037 2.774 20.223", "Si -1.373 1.392 21.608", "Ge 2.793 5.546 20.222", "Ge 1.342 4.166 21.615", "Si -0.042 5.557 23.005", "Si -1.379 4.172 24.390", "Ge -2.756 2.782 22.997", "Ge 1.343 6.952 24.389", "Si -0.039 8.349 25.774", "Si -1.379 6.963 27.144", "Ge -2.766 5.560 25.778", "Ge 1.335 9.733 27.184", "Si 5.495 5.580 28.572", "Ge -2.758 8.341 28.540", "Si -1.370 4.218 29.932", "Ge 1.319 6.961 29.954", "Si -0.059 8.363 31.345", "Si -1.395 6.979 32.733", "Ge -2.763 5.582 31.337", "Ge 1.334 9.751 32.733", "Si -0.063 0.141 34.017", "Si 4.214 4.334 35.432", "Ge -2.728 8.342 34.199", "Ge 1.285 1.420 35.569", "Si -0.065 2.829 36.988", "Ge 2.721 5.552 36.916", "Si -1.396 9.728 29.944", "Ge 1.344 1.428 29.946", "Si -0.024 2.855 31.315", "Si -1.383 1.442 32.602", "Ge 2.749 5.546 31.334", "Ge 1.323 4.194 32.820", "Si -0.122 5.607 34.175", "Si -1.420 4.114 35.496", "Ge 2.805 8.293 34.049", "Ge 1.315 7.013 35.527", "Si 0.374 8.874 36.734", "Ge -3.262 5.073 36.797", "Ti 1.389 9.657 39.363", "Ti -0.816 8.563 43.485", "Si 1.397 9.672 44.097", "Si -0.842 8.537 38.710", "Si 0.846 7.997 41.448", "Si -0.250 10.221 41.460", "Ti -3.021 7.446 39.507", "Ti 0.291 0.785 43.480", "Si -3.042 7.442 44.083", "Si 0.236 0.831 38.890", "Si -3.595 5.788 41.433", "Si 0.846 2.453 41.468", "Ti -0.779 3.001 39.499", "Ti 2.501 7.458 43.489", "Si -0.826 3.007 44.091", "Si 2.578 7.441 38.786", "Si 4.175 6.903 41.492", "Si -2.494 3.556 41.446", "Nb 3.568 5.236 39.527", "Ti 1.395 4.115 43.509", "Si 3.617 5.233 44.078", "Si 1.378 4.124 38.383", "Si 3.049 3.548 41.486", "Si 1.938 5.783 41.501", "Ti 0.294 6.341 39.533", "Ti -1.939 5.220 43.477", "Si 0.282 6.341 44.080", "Si -1.900 5.220 38.857", "Si -0.256 4.676 41.471", "Si -1.374 6.893 41.464", "Ti -3.602 5.787 46.296", "Si -0.273 10.226 45.682", "Ti 3.059 3.568 46.294", "Si 0.841 2.453 45.680", "Ti -0.270 4.676 46.294", "Si -2.488 3.568 45.687", "Ti 4.167 6.897 46.295", "Si 1.949 5.789 45.674", "Ti 0.839 8.008 46.296", "Si -1.380 6.894 45.679", "Ti -0.275 10.231 50.282", "Si -3.605 5.793 50.947", "Si 1.390 9.673 48.297", "Si 0.282 0.795 48.299", "Ti -3.052 7.461 53.073", "Si 0.278 0.802 52.584", "Si -3.607 5.796 55.065", "Si 0.832 2.467 55.065", "Ti 0.835 2.463 50.281", "Si 3.053 3.573 50.946", "Si -3.047 7.454 48.296", "Si 1.392 4.125 48.296", "Ti 3.606 5.241 53.073", "Si 1.387 4.130 52.584", "Si 3.051 3.577 55.065", "Si 1.942 5.796 55.065", "Ti -2.494 3.572 50.281", "Si -0.276 4.684 50.946", "Si -0.827 3.015 48.295", "Si -1.937 5.234 48.299", "Ti 0.277 6.351 53.073", "Si -1.942 5.241 52.584", "Si -0.278 4.686 55.065", "Si -1.388 6.906 55.065", "Ti 1.945 5.792 50.280", "Si 4.163 6.903 50.946", "Si 3.611 5.236 48.296", "Si 2.501 7.454 48.298", "Ti -0.833 3.022 53.073", "Si 2.497 7.460 52.583", "Si 4.161 6.906 55.065", "Si -2.498 3.576 55.065", "Ti -1.385 6.902 50.280", "Si 0.834 8.012 50.946", "Si 0.282 6.344 48.295", "Si -0.829 8.564 48.297", "Ti 1.387 9.680 53.073", "Si -0.832 8.570 52.583", "Si 0.832 8.016 55.065", "Si -0.278 10.235 55.065"]}, "run_times": ["r²SCAN relaxation in our DFT code, 11 runs (176 to 177 atoms): 302 to 504 s each on 16 vCPUs (AMD EPYC).", "search of the dopant's sites with the learned potential PET-MAD (176 atoms): 755 s on 16 vCPUs (AMD EPYC).", "r²SCAN single point in our DFT code, 19 runs (2 to 177 atoms): 5 to 678 s each on 16 vCPUs (AMD EPYC).", "r²SCAN relaxation in our DFT code, 5 runs (176 to 352 atoms): 294 to 659 s each on 32 vCPUs (AMD EPYC).", "run in our DFT code that needed a larger machine (176 atoms): 659 s on 32 vCPUs (AMD EPYC).", "r²SCAN single point in our DFT code (176 atoms): 1,255 s on 60 vCPUs (AMD EPYC).", "HSE06 single point in our DFT code, 4 runs (176 atoms): 388 to 649 s each on 60 vCPUs (AMD EPYC, Intel Xeon).", "HSE06 single point in our DFT code, 4 runs (176 atoms): 143 to 235 s each on 32 vCPUs (AMD EPYC, Intel Xeon).", "r²SCAN single point in our DFT code, 3 runs (352 atoms): 255 to 555 s each on 32 vCPUs (AMD EPYC).", "r²SCAN band edges of a bulk crystal in our DFT code, 2 runs (4 atoms): 8 to 9 s each on 16 vCPUs (AMD EPYC).", "HSE06 band edges of a bulk crystal in our DFT code (4 atoms): 20 s on 16 vCPUs (AMD EPYC)."]}